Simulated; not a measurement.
{"formula": "CuN3", "space_group": "I4_1/amd", "property": "Raman spectrum", "method": {"name": "harmonic modes at Γ, from force constants by displacements in r²SCAN+rVV10, and Born charges and Raman tensors by perturbation theory in r²SCAN, with Placzek's formula for a powder's areas at 532 nm and 300 K, off resonance", "program": "The DFT code, with our own scripts for the modes, their symmetries and their areas", "known_error": "In our tests on 40 insulators, half of 110 measured Raman lines were met within 1.4%, and nine in ten within 7%; none of those crystals had an imaginary mode at Γ."}, "notes": ["Strongest means of largest area. Widths aren't calculated, and a narrow line may stand taller.", "A mode whose frequency is imaginary or zero has no Raman strength.", "Only a few kinds of bond are examined in naming a mode's motion, so it may also stretch others.", "A negative frequency is an imaginary one.", "The remaining notes are on the crystal's structure and ground state.", "r²SCAN makes azides too stable beside N₂. So an azide can seem stable though the real one would release energy by giving off N₂."], "caution": "Some of these results are doubtful; see the notes after them.", "values": {"lines_allowed_by_symmetry": 8, "strongest_line_cm-1": null, "strongest_line_percent_of_area": null, "strongest_line_efficiency_1e-9_per_cm_per_sr": null, "total_efficiency_1e-9_per_cm_per_sr": null, "lines": [{"frequency_cm-1": -70, "symmetry": "Eg", "area_percent_of_strongest": null, "kinetic_energy_and_motion": "N 100%; turns N₃ groups"}, {"frequency_cm-1": 86, "symmetry": "B2g", "area_percent_of_strongest": null, "kinetic_energy_and_motion": "N 100%; turns N₃ groups"}, {"frequency_cm-1": 232, "symmetry": "A1g", "area_percent_of_strongest": null, "kinetic_energy_and_motion": "N 100%; turns N₃ groups"}, {"frequency_cm-1": 289, "symmetry": "Eg", "area_percent_of_strongest": null, "kinetic_energy_and_motion": "N 100%; turns N₃ groups"}, {"frequency_cm-1": 374, "symmetry": "B1g", "area_percent_of_strongest": null, "kinetic_energy_and_motion": "N 100%; turns N₃ groups"}, {"frequency_cm-1": 1312, "symmetry": "B1g", "area_percent_of_strongest": null, "kinetic_energy_and_motion": "N 100%; stretches N–N symmetrically"}, {"frequency_cm-1": 1329, "symmetry": "Eg", "area_percent_of_strongest": null, "kinetic_energy_and_motion": "N 100%; stretches N–N symmetrically"}, {"frequency_cm-1": 1350, "symmetry": "A1g", "area_percent_of_strongest": null, "kinetic_energy_and_motion": "N 100%; stretches N–N symmetrically"}], "optical_modes_by_where_symmetry_allows_them": {"Raman": "2A1g + 2B1g + B2g + 3Eg", "infrared": "5A2u + 8Eu", "neither Raman nor infrared": "3A1u + A2g + 3B1u + 6B2u"}, "mean_electronic_permittivity": 6.74}, "structure": {"origin_choice": 2, "cell": {"a": 7.915, "c": 5.811}, "sites": [["Cu", "8c", 0, 0, 0], ["N", "8d", 0, 0, 0.5], ["N", "16h", 0, 0.0653, 0.6824]], "relaxed_in": "r²SCAN+rVV10", "starting_structure": "a calculated one from the Materials Project"}, "ground_state": {"method": "r²SCAN+rVV10", "program": "dft", "energy_above_hull_meV_per_atom": 598, "magnetic_order": "none"}, "notes_on_the_results": {"notes": ["By the unsettled areas, the line of largest area above 50 cm⁻¹, at 86 cm⁻¹ and of symmetry B2g, has an efficiency of 13323 × 10⁻⁹ per cm and steradian, and 40% of the area of all the lines above 50 cm⁻¹. Together, they have 33102 × 10⁻⁹ per cm and steradian.", "The line at 1350 cm⁻¹ is 94% as strong as the strongest, so a small error could make them change places.", "No strongest line or area counts as a value, since the structure is unstable as calculated.", "For the three strongest lines by the unsettled areas, the sites with at least 15% of the kinetic energy are: N2 (100%) in the B2g line at 86 cm⁻¹; N2 (100%) in the A1g line at 1350 cm⁻¹; N2 (100%) in the A1g line at 232 cm⁻¹. An element's sites are numbered in the structure's order.", "With a least direct gap of only 1.08 eV in r²SCAN+rVV10, the Raman strengths are rough, and in our test a gap of 1.2 eV gave ZnO the wrong strongest line. They grow fast as a gap narrows, so any error in the gap shows in them, and a laser of 2.33 eV that is near the real gap, or above it, gives other strengths, by resonance.", "An imaginary frequency means that in r²SCAN+rVV10 the crystal would distort along that vibration. Moving the atoms along the vibration at 138i cm⁻¹ would lower the space group to I-42d.", "An imaginary mode, B1u at 138i cm⁻¹, isn't Raman-active, and so isn't among the lines.", "Its harmonic spectrum, by frozen waves, has a mode of 138i cm⁻¹ at Γ, so the crystal may distort at 0 K, and all of this is for the undistorted structure.", "The remaining notes are on the crystal's structure and ground state.", "The crystal's relaxation began in space group I4_1/a with 16 atoms in the primitive cell, and ended within 0.03 Å of the higher symmetry of space group I4_1/amd.", "The crystal's strongest bonds, judged by their lengths, formed chains before its relaxation, and now form a three-dimensional network.", "At its size, the gap in r²SCAN+rVV10 is typically 20 to 40% too narrow, by our tests, and can be under half the real one."]}, "run_times": {"this_property": ["r²SCAN+rVV10 finite-difference Γ-point phonons with their ground state (16 atoms, 160 k-points): 55 s on 16 vCPUs (AMD EPYC).", "r²SCAN DFPT permittivity and Born charges with their ground state (16 atoms, 160 k-points, further k-points of its own for the field's response): 93 s on 16 vCPUs (Intel Xeon).", "r²SCAN DFPT Raman tensors and χ⁽²⁾ with their ground state (16 atoms, 4×4×4 k-mesh, 8×8×8 k-mesh for the density and further k-points of its own for the field's response): 2.6 min on 16 vCPUs (AMD EPYC).", "Together these used 82 vCPU-minutes."]}}